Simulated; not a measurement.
{"material": "amorphous Zn₇₉Ga₁₃In₈ oxide", "nominal_atomic_percent": {"Ga": 6.18, "In": 3.8, "O": 52.49, "Zn": 37.53}, "how_its_cells_were_made": "The learned potential PET-MAD-S 1.6 cooled 6 melts of about 100 atoms (starting temperature 2200 to 2700 K) at 49 to 59 K/ps, with its pressure corrected to DFT's, to 45% of their starting temperature, and then to 300 K in a few ps. VASP, in r²SCAN+rVV10 without spin, then relaxed each glass's atoms and volume at 0 K. Springs kept the hot anions from pairing. So fast a quench leaves more disorder than a real glass has, and the composition may really crystallise or unmix.", "cell": "Number 4 of 6. One cell's values scatter about the glass's.", "atoms_in_the_cell": {"Ga": 7, "In": 3, "O": 53, "Zn": 38}, "structure": {"method": "A learned potential's quench, last relaxed in r²SCAN+rVV10 by our DFT code.", "cubic_cell_side_angstrom": 10.881, "positions_angstrom": {"Ga": [[10.61, 8.66, 0.54], [3.85, 3.78, 2.39], [9.74, 3.71, 8.81], [2.62, 5.34, 4.77], [1.53, 7.42, 6.52], [4.26, 0.88, 10.4], [7.21, 4.8, 6.63]], "In": [[3.79, 0.6, 4.11], [9.16, 2.59, 2.22], [9.4, 8.7, 6.1]], "O": [[3.08, 2.81, 8.06], [5.76, 4.04, 5.86], [10.15, 10.69, 5.99], [9.33, 10.04, 3.18], [2.97, 9.59, 4.6], [0.9, 8.1, 10.12], [7.74, 1.24, 1.45], [4.71, 0.05, 1.04], [7.27, 6.51, 7.34], [0.73, 8.98, 2.12], [9.6, 5.5, 9.6], [3.95, 5.19, 3.55], [1.25, 5.89, 0.81], [4.7, 4.34, 0.86], [2.09, 8.87, 7.53], [7.59, 1.64, 5.32], [2.05, 3.44, 2.6], [0.91, 5.74, 4.19], [3.43, 10.86, 9.06], [5.09, 9.21, 7.12], [4.75, 2.33, 3.16], [4.14, 8.06, 10.3], [3.5, 5.32, 9.41], [10.23, 2.13, 4.06], [0.74, 3.69, 9.27], [4.6, 1.24, 5.99], [6.74, 6.05, 10.73], [7.53, 9.52, 5.6], [9.98, 8.47, 8.04], [3.08, 6.72, 5.89], [8.64, 4.67, 5.42], [5.75, 10.77, 3.81], [0.55, 5.93, 7.14], [6.77, 8.98, 1.74], [9.77, 4.61, 2.14], [7.79, 3.99, 8.24], [6.8, 6.22, 2.57], [9.11, 7.14, 4.54], [10.35, 3.03, 7.13], [9.49, 7.4, 1.33], [2.37, 3.7, 5.59], [5.64, 7.72, 4.69], [1.9, 0.8, 3.18], [3.69, 7.79, 2.02], [1.74, 1.02, 6.12], [10.76, 1.44, 1.3], [2.9, 2.13, 10.86], [0.41, 0.56, 8.97], [0.52, 8.34, 5.24], [7.4, 3.61, 2.9], [5.47, 2.12, 9.71], [9.04, 2.47, 10.0], [9.47, 9.96, 0.03]], "Zn": [[10.17, 8.12, 3.29], [2.39, 8.71, 3.04], [1.72, 1.92, 9.32], [6.66, 9.05, 3.74], [4.08, 8.41, 5.64], [7.69, 5.89, 9.11], [6.48, 4.61, 1.5], [10.66, 6.86, 8.75], [10.87, 1.14, 7.14], [10.0, 0.86, 10.45], [6.48, 8.01, 6.52], [8.84, 0.34, 4.63], [6.33, 2.88, 4.37], [2.47, 7.44, 0.38], [8.26, 5.43, 3.58], [6.0, 1.02, 2.17], [1.28, 10.1, 5.61], [9.17, 2.81, 5.57], [0.81, 4.91, 2.49], [0.14, 0.03, 2.7], [1.77, 1.87, 1.5], [3.28, 0.83, 7.36], [1.42, 3.95, 7.33], [8.22, 10.26, 1.48], [1.84, 4.89, 10.21], [10.06, 5.68, 0.58], [4.91, 9.02, 1.01], [7.24, 2.51, 9.59], [3.85, 8.98, 8.59], [4.16, 3.55, 9.73], [10.29, 5.79, 5.43], [1.3, 2.32, 4.49], [6.24, 0.16, 5.83], [4.17, 3.19, 6.45], [0.65, 9.54, 8.69], [7.54, 7.32, 1.16], [4.86, 6.22, 10.38], [5.02, 6.72, 3.2]]}}, "density": {"method": "The volume that VASP's r²SCAN+rVV10 gave after the learned potential's quench.", "known_error": "It was 4% from the measured density (root mean square) in 45 oxide glasses and dense films.", "g_per_cm3": 5.37}, "thermal_conductivity": {"method": "Calculated by the harmonic theory of Allen and Feldman, in r²SCAN+rVV10 without spin, by our plane-wave PAW DFT code. That relaxed the cell's atoms again at its volume, to 0.003 eV/Å, and found its force constants by perturbation theory, at 500 eV and Γ. They were interpolated to 4×4×4 wavevectors, with the long-ranged forces of the Born charges. A mode's diffusivity sums its couplings to the others by the heat flux, and we gave that sum's delta function a Gaussian's standard deviation of 0.91 meV, which is four spacings of the lower half of the modes. The modes have Bose–Einstein statistics, and the structure is frozen at every temperature. Anharmonicity, the long free paths of sound waves, any electrons' heat and a film's interfaces are left out.", "known_error": "It usually reads low, and it failed its check on films. For about 55 bulk oxide glasses at room temperature, it gave a median 0.8 of the measured value, and 0.65 to 1.1 for eight in ten. About a quarter of those were measured as diffusivities, which we multiplied by our own heat capacities. For 19 oxide and nitride films the median was 0.8 too, but that range was 0.5 to 1.6, and it predicted the changes between one laboratory's films no better than assuming none. In–Zn and In–Ga–Zn oxides read 0.45 to 0.75, and no oxide of Hf or Zr could be checked. Other temperatures are nearly unchecked, and the cold values can be much lower still, as Si₃N₄'s was at 100 K.", "at_300_k_w_per_m_k": 0.742, "along_x_y_and_z_at_300_k_w_per_m_k": [0.826, 0.751, 0.65], "by_temperature_w_per_m_k": {"100 K": 0.455, "150 K": 0.575, "200 K": 0.654, "250 K": 0.706, "300 K": 0.742, "400 K": 0.785, "500 K": 0.807, "600 K": 0.821}}, "dielectric_response": {"method": "Perturbation theory in r²SCAN+rVV10 by our DFT code, on a shifted 2×2×2 mesh, with the ions' part from the harmonic modes at Γ. One soft mode can dominate that part in a cell.", "known_error": "These weren't themselves checked against measurements. In 356 oxide cells both constants were a median 2% above those of a method in VASP, whose static constant erred by about 25% against measured oxides. That one was 1.6 to 1.8 times too high for five of nine films with much La or Zr, and only 0.4 to 0.6 of the four highest measured constants, those of Nb₂O₅, SrTa₂O₆, LaLuO₃ and a bismuth borate.", "electronic_dielectric_constant": 4.03, "static_dielectric_constant": 13.4, "mean_born_charges_e": {"Ga": 2.76, "In": 3.09, "O": -2.02, "Zn": 2.06}}, "run_times": ["r²SCAN+rVV10 relaxation, perturbation theory with a field and Allen–Feldman sums in our DFT code (101 atoms): 633 s on 16 vCPUs (AMD EPYC)."]}